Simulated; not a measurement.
{"formula": "SrCu3O4", "space_group": "P4/mmm", "property": "surface energy and work function", "of": {"face": "(0 0 1)", "terminations": ["Cu3O4, with Sr at 1.78 Å beneath it as cut", "Sr, with Cu3O4 at 1.78 Å beneath it as cut"]}, "method": {"name": "r²SCAN on a slab", "program": "dft", "known_error": "In our r²SCAN tests on four faces of Fe and Ni, work functions were 0.25 to 1.0 eV too low, and Fe's mean surface energy matched measurement; other magnets' are untested."}, "notes": ["The slab was started in the crystal's magnetic order, and no other was tried at the face.", "The surface stress is rough: in our test on one face of a metal, it went from 0.8 to 1.9 N/m with the mesh and the thickness.", "The moments are sizes, for each element's outermost atoms, however deep those lie. Each is within a sphere whose radius is about 0.4 of its atom's shortest bond, so a change in that bond at the face changes the value by that alone.", "The cut breaks 13.4 Sr–O (2.63 Å) bonds per nm², for the two new faces together.", "The slab's two sides differ, so its energy and stress are their means, and any pair of numbers is in the order of the terminations.", "The slab is bare and stoichiometric. A learned potential (PET-OMat) chose its cut and starting positions, from which r²SCAN relaxed it, with its middle held. A reconstruction may have been missed, and no other thickness was tried.", "The remaining notes are on the crystal's structure and ground state.", "Without a U, r²SCAN can turn an insulating oxide or halide with moments into a metal.", "r²SCAN can give a metal moments that are too large, or that the real one lacks, and can choose the wrong order."], "caution": "Some of these results are doubtful; see the notes after them.", "structure": {"cell": {"a": 5.461, "c": 3.56}, "sites": [["Sr", "1a", 0, 0, 0], ["Cu", "1d", 0.5, 0.5, 0.5], ["Cu", "2e", 0, 0.5, 0.5], ["O", "4k", 0.2509, 0.2509, 0.5]], "relaxed_in": "r²SCAN", "starting_structure": "a calculated one from the Open Quantum Materials Database", "slab": {"atoms": 32, "thickness_A": 14.2, "surface_cell": {"a": 5.46, "b": 5.46, "gamma": 90.0}}}, "values": {"mean_surface_energy_J_per_m2": 0.81, "work_function_eV": [4.88, 2.19], "mean_tensile_surface_stress_averaged_over_directions_N_per_m": -0.5, "outer_atoms_move_out_from_slab_middle_A": [{"Cu": {"least": -0.22, "greatest": 0.05}, "O": -0.15}, {"Sr": -0.18}], "moment_within_spheres_of_topmost_atoms_μB": [{"Cu": {"least": 0.01, "greatest": 0.53}}, {"Cu": {"least": 0.21, "greatest": 0.66}}], "their_moment_within_spheres_in_the_crystal_μB": [{"Cu": 0.53}, {"Cu": 0.53}]}, "ground_state": {"method": "r²SCAN", "program": "dft", "energy_above_hull_meV_per_atom": 38, "magnetic_order": "antiferromagnetic", "kind_of_order_is_decided_in_this_method": false}, "notes_on_the_results": {"notes": ["Those differ slightly, which adds to the error of any difference between the runs, and can by itself fail a check.", "Another cut of this face gives 0.68 J/m².", "The remaining notes are on the crystal's structure and ground state.", "Another structure of this formula, one built by analogy in space group Cmmm, lies 11 meV per atom below the crystal.", "The magnetic order is undecided, since the lowest states are too close to rank with confidence."]}, "run_times": {"this_property": ["The learned potential PET-OMat, first guess at the structure, which DFT may not use (16 atoms): 9 s on 4 vCPUs (AMD EPYC).", "The learned potential PET-OMat, screening and relaxations of candidate slabs, 4 runs: from 47 s (at most 96 atoms, 1 face) to 6.2 min (at most 96 atoms, 10 faces) on 16 vCPUs (AMD EPYC), summing to 14 min.", "r²SCAN relaxation in a fixed cell (32 atoms, 49 k-points, spin-polarised, cell with vacuum, 5 steps): 6.8 min on 16 vCPUs (AMD EPYC).", "r²SCAN single point (32 atoms, 100 k-points, spin-polarised, cell with vacuum): 5.6 min on 16 vCPUs (AMD EPYC).", "r²SCAN single point, 7 runs (spin-polarised): from 27 s (16 atoms, 10×10×10 k-mesh) to 4.0 min (48 atoms, 56 k-points, cell with vacuum) on 16 vCPUs, summing to 12 min.", "r²SCAN relaxation in a fixed cell, 3 runs (spin-polarised, cell with vacuum): from 75 s (48 atoms, 30 k-points, 7 steps) to 2.4 min (64 atoms, 25 k-points, 5 steps) on 16 vCPUs (AMD EPYC), summing to 5.2 min.", "r²SCAN single point with band energies (32 atoms, 80 k-points, bands at 22 k-points, spin-polarised, cell with vacuum): 4.8 min on 16 vCPUs (Intel Xeon).", "Together these used 13 vCPU-hours.", "These runs were for 4 cuts of its faces together."]}}